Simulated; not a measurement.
{"formula": "NaTi2(AsO4)3", "space_group": "R-3c", "property": "Bader charges", "method": {"name": "r²SCAN, with Bader's analysis of the density", "program": "our DFT code", "known_error": "In our tests on over 100 crystals, our DFT code's and VASP's mean charges of an element differed by 0.01 e in the median, and by about 0.3 e at most, in perchlorates, where our DFT code's match a calculation with all the electrons."}, "notes": ["A Bader charge is not an oxidation state: in a salt it's usually smaller, and in an alloy it also counts how the atoms share the space.", "Our own script averages the atoms' charges, and gives any maximum of the density on a bond between two like atoms of a non-metal or metalloid to those atoms.", "The remaining notes are on the crystal's structure and ground state.", "In a wide-gap oxide of Ti, V, Nb, Ta, Mo or W, the gap in r²SCAN is typically 0 to 15% below the measured edge of absorption, by our tests."], "values": {"mean_charges_e": {"Na": 0.91, "Ti": 2.45, "As": 2.93, "O": -1.22}, "mean_basin_volumes_Å3": {"Na": 9.2, "Ti": 6.8, "As": 7.8, "O": 16.7}}, "structure": {"cell": {"a": 8.889, "c": 22.172}, "sites": [["Na", "6b", 0, 0, 0], ["Ti", "12c", 0, 0, 0.1422], ["As", "18e", 0.2872, 0, 0.25], ["O", "36f", 0.0191, 0.1899, 0.1879], ["O", "36f", 0.0274, 0.1826, 0.9156]], "relaxed_in": "r²SCAN", "starting_structure": "a calculated one from the Materials Project"}, "ground_state": {"method": "r²SCAN", "program": "our DFT code", "energy_above_hull_meV_per_atom": 0, "magnetic_order": "none"}, "notes_on_the_results": {"notes": ["The basins leave out 3% of the cell, where the density is under 0.001 electrons per bohr³."]}, "run_times": {"this_property": ["Our DFT code, r²SCAN single point with Bader charges (36 atoms, 108 k-points): 17 s on 16 vCPUs (AMD EPYC)."]}}